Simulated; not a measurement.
{"material": "Ta(110) on SrO-ended SrTiO₃(001) (cubic perovskite structure)", "family": "metal films on oxides and halides", "design": {"metal": "Ta(110)", "substrate": "SrTiO3(001):SrO"}, "interface": "Ta(110) on SrO-ended SrTiO₃(001) (cubic perovskite structure)", "metal_structure": "bcc", "model": "A clean film on a clean face, at 0 K. It is strained to a common cell with at least six of its atoms to a layer, and never to a smaller one or a multiple of that, even where the two lattices match, so it usually meets the face at many different sites. The work of adhesion is the work to part them, or twice the metal's surface energy if that is less. The contact angle follows from it by the Young–Dupré equation.", "method": "r²SCAN+rVV10 with PAW at 450 eV, in the DFT code. The learned potential PET-MAD searched for the face's reconstruction and the film's placing, and DFT relaxed the lowest that it found, with the ceramic's lower half held and the film's outer layers rigid. There is no dipole correction. Each material's crystal and surface energy, and an insulator's band edges, were calculated once beforehand, and aren't among this design's timed runs.", "check_against_measurements": {"summary": "The work of adhesion was compared with published wetting, mostly read at second hand (Harding 1970, Ogino 1973, Li 1992, Gladkikh 2015, and others). Nearly all is of liquid drops, whose works were divided by 0.78, the median ratio of the liquids' measured tensions to the calculated surface energies. On 46 pairs, changes were 0.73 J/m² off, against 0.84 for predicting none, but changes of substrate alone were no better than predicting none, and Fe, Co and Ni on silica came out about 1 J/m² too low. So the least change is supported only for a change of metal. A single contact angle, fitted to all pairs, does better, at 0.60. Pairs that reacted in the laboratory were left out, though some are allowed here, such as Ti on MgO. The angle was not scored, and the height and the barrier are unchecked. Three pairs that were found later, on Y₂O₃ and BaTiO₃, were missed by 0.4 to 0.6 J/m², and leave those figures nearly as they are. Only 16 of the listed crystals were compared, so the rest are unchecked, as are films of Sb, Bi and compounds.", "properties": {"work of adhesion": {"bar": "missed, with an error in a change of 0.73 J/m² where at most 0.45 was allowed, and 73% of signs right where 80% were needed", "least_change_taken_as_resolved": "0.8 J/m²"}}, "failed": {"a work of adhesion's change between two substrates": "an error in a change of 0.68 J/m², against a bar of 0.45 and 0.60 for predicting no change"}}, "warnings": ["A barrier below about 1 eV may be no barrier at all, since r²SCAN's Fermi level stops near its own conduction edge, which lies up to 0.8 eV below HSE06's.", "There is no Hubbard U, and no spin unless the metal is a magnet, so electrons that pass to the oxide's cations are poorly described."], "caution": "Some of these results are doubtful; see the notes after them.", "work_of_adhesion_J_per_m2": 1.46, "work_to_part_J_per_m2": 1.46, "work_to_part_before_sides_relax_J_per_m2": 3.87, "work_to_part_by_PET_MAD_J_per_m2": 1.21, "given_back_as_sides_relax_J_per_m2": {"film": 0.93, "ceramic": 1.49}, "contact_angle_degrees": 119, "metal_surface_energy_J_per_m2": 2.86, "ceramic_surface_energy_mean_of_both_faces_J_per_m2": 1.43, "first_layer_above_highest_ceramic_atom_angstrom": 1.58, "first_layer_to_nearest_ceramic_atom": {"Ta–Sr": {"least_angstrom": 3.2, "mean_angstrom": 3.3, "film_atoms": 10, "film_atoms_near_the_least": 10, "near_means_within_angstrom": 0.35}, "Ta–O": {"least_angstrom": 1.99, "mean_angstrom": 2.69, "film_atoms": 10, "film_atoms_near_the_least": 6, "near_means_within_angstrom": 0.35}, "Ta–Ti": {"least_angstrom": 4.2, "mean_angstrom": 4.84, "film_atoms": 10, "film_atoms_near_the_least": 4, "near_means_within_angstrom": 0.35}}, "in_the_top_angstrom_of_a_cell_of_the_bare_face": "1 O and 1 Sr", "area_angstrom2": 75.9, "film_principal_strains": [0.0111, -0.022], "angle_as_laid_between_film_shortest_in_plane_bond_and_face_shortest_repeat_degrees": 15.9, "k_mesh": [5, 2, 1], "electron_barrier_with_HSE06_edges_eV": -0.03, "ceramic_HSE06_gap_on_its_mesh_eV": 3.36, "barrier_range_over_the_middle_atoms_eV": 1.55, "barrier_definition": "The bulk's HSE06 conduction edge, lined up on the electrostatic potential at the slab's middle atoms, less the slab's r²SCAN+rVV10 Fermi level. The range is the span of those atoms' line-ups. That span is between single sites of a thin, relaxed slab, and isn't the mean's error. In 173 test designs the innermost atoms alone moved the mean by at most about 0.25 eV.", "bulk_HSE06_and_r2SCAN_edges_seconds_on_16_CPUs": 19, "structure_relaxed_by_PET_MAD": {"cell_angstrom": [[3.897, 3.897, 0.0], [-11.691, 7.794, 0.0], [0.0, 0.0, 30.511]], "elements": ["Sr", "Sr", "Sr", "Sr", "Sr", "O", "O", "O", "O", "O", "Ti", "Ti", "Ti", "Ti", "Ti", "O", "O", "O", "O", "O", "O", "O", "O", "O", "O", "Sr", "Sr", "Sr", "Sr", "Sr", "O", "O", "O", "O", "O", "Ti", "Ti", "Ti", "Ti", "Ti", "O", "O", "O", "O", "O", "O", "O", "O", "O", "O", "Sr", "Sr", "Sr", "Sr", "Sr", "O", "O", "O", "O", "O", "Ti", "Ti", "Ti", "Ti", "Ti", "O", "O", "O", "O", "O", "O", "O", "O", "O", "O", "Ta", "Ta", "Ta", "Ta", "Ta", "Ta", "Ta", "Ta", "Ta", "Ta", "Ta", "Ta", "Ta", "Ta", "Ta", "Ta", "Ta", "Ta", "Ta", "Ta", "Ta", "Ta", "Ta", "Ta", "Ta", "Ta", "Ta", "Ta", "Ta", "Ta", "Ta", "Ta", "Ta", "Ta", "Ta", "Ta", "Ta", "Ta", "Ta", "Ta"], "positions_angstrom": [[-7.868, 7.79, 15.072], [-3.811, 3.971, 15.096], [-3.823, 7.798, 15.079], [-11.756, 7.707, 15.095], [0.002, 3.902, 14.976], [-5.972, 6.051, 15.484], [-1.978, 1.959, 16.326], [-1.577, 5.96, 15.507], [-5.727, 9.552, 15.479], [1.574, 1.838, 15.504], [-5.845, 5.884, 13.329], [-1.947, 1.948, 13.142], [-1.896, 5.897, 13.324], [-5.846, 9.705, 13.327], [-9.797, 9.694, 13.32], [-7.792, 5.847, 13.326], [0.059, 5.868, 13.359], [-3.846, 5.878, 13.472], [-7.842, 9.711, 13.465], [-0.054, 1.932, 13.353], [-5.842, 7.795, 13.304], [-1.928, 3.878, 13.443], [-5.781, 3.924, 13.409], [-9.802, 7.771, 13.404], [1.938, 3.919, 13.447], [-7.788, 7.78, 11.272], [-3.929, 3.946, 11.264], [-3.906, 7.808, 11.273], [0.03, -0.05, 11.262], [-0.002, 3.898, 11.214], [-5.803, 5.832, 11.406], [-1.95, 1.947, 11.353], [-1.938, 5.843, 11.428], [-5.886, 9.757, 11.404], [1.939, 1.954, 11.426], [-5.846, 5.846, 9.406], [-1.949, 1.949, 9.406], [-1.949, 5.846, 9.406], [-5.846, 9.743, 9.406], [1.948, 1.949, 9.406], [-7.794, 5.846, 9.406], [0.0, 5.846, 9.406], [-3.897, 5.846, 9.406], [-7.794, 9.743, 9.406], [0.0, 1.949, 9.406], [-5.846, 7.794, 9.406], [-1.949, 3.897, 9.406], [-5.846, 3.897, 9.406], [-9.743, 7.794, 9.406], [1.948, 3.897, 9.406], [-7.781, 7.809, 7.338], [-3.884, 3.912, 7.338], [-3.884, 7.809, 7.338], [0.014, 0.015, 7.338], [0.014, 3.912, 7.338], [-5.857, 5.836, 7.431], [-1.96, 1.939, 7.431], [-1.96, 5.836, 7.431], [-5.857, 9.734, 7.431], [1.937, 1.939, 7.431], [-5.798, 5.894, 5.595], [-1.901, 1.997, 5.595], [-1.901, 5.894, 5.595], [-5.798, 9.791, 5.595], [1.996, 1.997, 5.595], [-7.84, 5.808, 5.501], [-0.046, 5.808, 5.501], [-3.943, 5.808, 5.501], [-7.84, 9.705, 5.501], [-0.046, 1.911, 5.501], [-5.888, 7.754, 5.5], [-1.991, 3.857, 5.5], [-1.991, 7.754, 5.5], [-9.785, 7.754, 5.5], [1.906, 3.857, 5.5], [-3.357, 7.651, 18.234], [-0.026, 8.656, 18.243], [-5.636, 9.307, 17.467], [-2.166, 10.194, 17.471], [-7.779, 10.848, 18.242], [-4.449, 11.85, 18.228], [-10.227, 12.366, 17.904], [-6.51, 13.548, 17.482], [-12.98, 13.742, 17.489], [-9.276, 14.923, 17.908], [-1.62, 8.146, 20.34], [-2.356, 5.438, 20.327], [-3.905, 9.751, 20.236], [-4.746, 6.952, 20.352], [-6.19, 11.363, 20.34], [-6.965, 8.656, 20.352], [-8.542, 12.924, 20.213], [-9.349, 10.172, 20.325], [-10.955, 14.371, 20.202], [-11.701, 11.701, 20.285], [-3.129, 7.614, 22.681], [-0.012, 8.783, 22.681], [-5.468, 9.173, 22.681], [-2.35, 10.342, 22.681], [-7.806, 10.732, 22.681], [-4.688, 11.901, 22.681], [-10.144, 12.291, 22.681], [-7.026, 13.46, 22.681], [-12.482, 13.85, 22.681], [-9.365, 15.019, 22.681], [-1.571, 8.199, 25.011], [-2.35, 5.471, 25.011], [-3.909, 9.758, 25.011], [-4.688, 7.03, 25.011], [-6.247, 11.316, 25.011], [-7.026, 8.588, 25.011], [-8.585, 12.875, 25.011], [-9.365, 10.147, 25.011], [-10.924, 14.434, 25.011], [-11.703, 11.706, 25.011]]}, "structure_relaxed_by_DFT": {"cell_angstrom": [[3.897, 3.897, 0.0], [-11.691, 7.794, 0.0], [0.0, 0.0, 30.511]], "elements": ["Sr", "Sr", "Sr", "Sr", "Sr", "O", "O", "O", "O", "O", "Ti", "Ti", "Ti", "Ti", "Ti", "O", "O", "O", "O", "O", "O", "O", "O", "O", "O", "Sr", "Sr", "Sr", "Sr", "Sr", "O", "O", "O", "O", "O", "Ti", "Ti", "Ti", "Ti", "Ti", "O", "O", "O", "O", "O", "O", "O", "O", "O", "O", "Sr", "Sr", "Sr", "Sr", "Sr", "O", "O", "O", "O", "O", "Ti", "Ti", "Ti", "Ti", "Ti", "O", "O", "O", "O", "O", "O", "O", "O", "O", "O", "Ta", "Ta", "Ta", "Ta", "Ta", "Ta", "Ta", "Ta", "Ta", "Ta", "Ta", "Ta", "Ta", "Ta", "Ta", "Ta", "Ta", "Ta", "Ta", "Ta", "Ta", "Ta", "Ta", "Ta", "Ta", "Ta", "Ta", "Ta", "Ta", "Ta", "Ta", "Ta", "Ta", "Ta", "Ta", "Ta", "Ta", "Ta", "Ta", "Ta"], "positions_angstrom": [[-7.858, 7.78, 15.04], [-3.85, 3.972, 15.096], [-3.84, 7.815, 15.041], [-11.744, 7.724, 15.094], [-0.003, 3.9, 14.966], [-5.959, 6.04, 15.483], [-1.951, 1.958, 16.279], [-1.621, 5.932, 15.498], [-5.737, 9.559, 15.482], [1.622, 1.87, 15.494], [-5.844, 5.879, 13.289], [-1.951, 1.951, 13.15], [-1.912, 5.886, 13.303], [-5.851, 9.713, 13.289], [-9.783, 9.707, 13.304], [-7.796, 5.847, 13.309], [0.052, 5.86, 13.362], [-3.858, 5.876, 13.447], [-7.838, 9.718, 13.446], [-0.057, 1.938, 13.363], [-5.849, 7.796, 13.29], [-1.944, 3.878, 13.441], [-5.791, 3.92, 13.397], [-9.802, 7.776, 13.395], [1.938, 3.921, 13.439], [-7.791, 7.782, 11.266], [-3.926, 3.94, 11.262], [-3.902, 7.808, 11.266], [0.027, -0.042, 11.262], [-0.0, 3.898, 11.216], [-5.805, 5.83, 11.394], [-1.95, 1.95, 11.359], [-1.937, 5.839, 11.42], [-5.888, 9.76, 11.394], [1.934, 1.958, 11.42], [-5.846, 5.846, 9.406], [-1.949, 1.949, 9.406], [-1.949, 5.846, 9.406], [-5.846, 9.743, 9.406], [1.948, 1.949, 9.406], [-7.794, 5.846, 9.406], [0.0, 5.846, 9.406], [-3.897, 5.846, 9.406], [-7.794, 9.743, 9.406], [0.0, 1.949, 9.406], [-5.846, 7.794, 9.406], [-1.949, 3.897, 9.406], [-5.846, 3.897, 9.406], [-9.743, 7.794, 9.406], [1.948, 3.897, 9.406], [-7.781, 7.809, 7.338], [-3.884, 3.912, 7.338], [-3.884, 7.809, 7.338], [0.014, 0.015, 7.338], [0.014, 3.912, 7.338], [-5.857, 5.836, 7.431], [-1.96, 1.939, 7.431], [-1.96, 5.836, 7.431], [-5.857, 9.734, 7.431], [1.937, 1.939, 7.431], [-5.798, 5.894, 5.595], [-1.901, 1.997, 5.595], [-1.901, 5.894, 5.595], [-5.798, 9.791, 5.595], [1.996, 1.997, 5.595], [-7.84, 5.808, 5.501], [-0.046, 5.808, 5.501], [-3.943, 5.808, 5.501], [-7.84, 9.705, 5.501], [-0.046, 1.911, 5.501], [-5.888, 7.754, 5.5], [-1.991, 3.857, 5.5], [-1.991, 7.754, 5.5], [-9.785, 7.754, 5.5], [1.906, 3.857, 5.5], [-3.361, 7.68, 18.206], [-0.004, 8.642, 18.247], [-5.614, 9.296, 17.458], [-2.187, 10.204, 17.457], [-7.799, 10.864, 18.248], [-4.439, 11.82, 18.207], [-10.275, 12.381, 17.892], [-6.443, 13.574, 17.471], [-13.046, 13.719, 17.474], [-9.22, 14.913, 17.895], [-1.621, 8.162, 20.326], [-2.343, 5.432, 20.309], [-3.904, 9.753, 20.196], [-4.729, 6.972, 20.33], [-6.187, 11.346, 20.327], [-6.976, 8.64, 20.333], [-8.551, 12.921, 20.201], [-9.362, 10.18, 20.307], [-10.95, 14.38, 20.202], [-11.698, 11.702, 20.298], [-3.124, 7.61, 22.603], [-0.007, 8.779, 22.603], [-5.463, 9.169, 22.603], [-2.345, 10.338, 22.603], [-7.801, 10.728, 22.603], [-4.683, 11.897, 22.603], [-10.139, 12.287, 22.603], [-7.022, 13.456, 22.603], [-12.478, 13.846, 22.603], [-9.36, 15.015, 22.603], [-1.566, 8.195, 24.934], [-2.345, 5.467, 24.934], [-3.904, 9.754, 24.934], [-4.683, 7.026, 24.934], [-6.242, 11.312, 24.934], [-7.022, 8.584, 24.934], [-8.58, 12.871, 24.934], [-9.36, 10.143, 24.934], [-10.919, 14.43, 24.934], [-11.698, 11.702, 24.934]]}, "notes_on_the_results": {"known_limit": "The size of a negative barrier is unsure. Such a value says only that this method finds no barrier, with r²SCAN+rVV10's Fermi level above even HSE06's bulk conduction edge. Electrons can then enter the ceramic and bend its bands over 1 to 3 nm, so the value depends on the depth at which it's read, which here is the middle of a thin slab. On TiO₂ and titanates, and less so on NaTaO₃ and WO₃, a negative value may come more from the line-up than from bending, as it depends on which atoms place the edge. Which atoms place the edge correctly wasn't established.", "warnings": ["This interface has reacted: the film has pulled 1 O out of place, breaking each one's shortest bond to the ceramic. So these works are not those of an intact interface.", "The ceramic's top, from which the height is taken, is at its highest O, and 1.03 Å above the bare face's. Of the atoms in its outer 1 Å, 5 of 5 O have risen by 0.24 to 1.03 Å. The rest have kept their heights within 0.1 Å."]}, "run_times": ["search of a film's placings with PET-MAD (115 atoms): 91 s on 16 vCPUs (AMD EPYC).", "r²SCAN+rVV10 relaxation of a slab, 5 runs (40 to 115 atoms): 99 to 1,056 s each on 16 vCPUs (AMD EPYC).", "r²SCAN+rVV10 levels of a slab (115 atoms): 85 s on 16 vCPUs (AMD EPYC)."]}